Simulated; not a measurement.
{"film": "amorphous In–Ga–Zn oxide (In:Ga:Zn = 3:2:1)", "defect": "an added water molecule", "series": "Water molecules in amorphous In–Ga–Zn oxide (In:Ga:Zn = 3:2:1), from site to site", "method": "Plane-wave PAW DFT in our DFT code, at the one k-point (¼, ¼, ¼) and at the film's own fixed lattice. r²SCAN found the structures, with the middle of a smooth cutoff at 330 eV in the searches and then at 540 eV. HSE06, DD-PBE0 and HISS are single points at those structures, at 510 eV. DD-PBE0 has 1/ε∞ = 0.267 of exact exchange, by the film's calculated ε∞, and HISS is a double range-separated hybrid. An even number of electrons was relaxed without spin, and then tested for a lower magnetic state in r²SCAN, but not in the hybrids. \"HSE06, relaxed\" is no single point, but has each structure converged again in HSE06. At each charge DFT relaxed starting structures about the site. Where a first round of those gave a form of the wanted sort, with an even number of electrons, a learned potential proposed more. The lowest form of that sort was taken, which needn't be the lowest in the cell. Where hops were searched, it then settled, step by step, into any lower minimum that it reaches with its charge kept, either over less than 0.2 eV or, if that minimum is no hop away, by a way no higher than its lowest hop. The film wasn't annealed about it. Only the neutral molecule was searched, whole or split into two hydroxyls. For those, each H in turn was also tried on every O within 6 Å of the chosen one, so they needn't be neighbours. The first starts lay within about 3.5 Å of the chosen O, and were followed wherever they relaxed to. No dispersion correction was added, which would lower a molecule's energy in the film. Its turning and rattling are treated as harmonic vibrations, which is crude in a wide void. A formation energy counts from the free molecule at rest. The edges are from a 2×2×2 mesh through Γ. Electrons that spread over more than a quarter of the atoms are the band's, and give no value. Atoms' charges and spins, lengths and harmonic wavenumbers are r²SCAN's, the last with all but the defect's own atoms held. A free energy adds the ideal gases, those atoms' modes and an O₂'s spin states, less the chosen O's three modes for each O of the film that those atoms include or replace, and no other change in the film's vibrations or edges. To see whether the glass itself had relaxed, each of r²SCAN's forms was undone and relaxed, which can miss a gain. A form one hop away wasn't, and may include one. It's the end of a hop that was recorded, and others may end lower. In, Ga and Zn count as bonded to O, F or N within 2.65, 2.35 and 2.5 Å, and to Cl within 0.35 more. Two anions are bonded within 2.1 Å, or 2.3 with Cl. A metal's count of O leaves out an added O₂. Its bond to O is broken or made if it passes that length by 0.15 Å on both sides. Coordinates are in Å from the middle of the defect's anions, or from the O that has most of a lone hole, as are a form's distances to the chosen site and to other forms. The film's change leaves out any atom that is added or taken out, with its bonds.", "film's_making": "The film is modelled by 8 cubic, periodic and stoichiometric cells of 174 atoms, with no surface and no hydrogen of their own. A learned potential cooled each from a melt, at 10 K/ps from 1,900 to 700 K, at no pressure. r²SCAN relaxed the cells to zero pressure, though a cube keeps a shear stress of about 1 GPa, and aged them: it put a vacancy (neutral, and +2) or a proton at each O, or a hydride beside each metal atom, relaxed, undid that and relaxed again, and kept any form that was over 0.04 eV lower with no O–O or metal–metal bond. A wider search can still find lower ones. A sputtered or ALD film isn't made so, and its structure may differ.", "known_errors": "At 30 sites of ten such defects in three compositions, r²SCAN's search was repeated with up to twice the starts and other random shakes. Of their 55 forms, 51 kept their energy within 0.05 eV. The other four differed by 0.3 to 0.5 eV (20 to 35% of r²SCAN's mean gap), two each way, so a search can miss a lower form. In cells four times as large, relaxed again in r²SCAN at the lower cutoff and with no new search, 55 formation energies moved by 0.13 eV, and 39 levels by 0.12 (root mean squares; both about 9% of that gap). Those of charged added O, of two holes and of two trapped electrons moved by up to 0.5. At the same structures, 16 r²SCAN levels differed in VASP by 0.04 eV, and 47 formation energies by 0.08 (root mean squares; 3 and 6% of that gap).", "lab_check": "No energy or level of this defect in an amorphous film was compared with a measurement, so those and their trends with composition are unchecked. In crystals, the enthalpies of making Zn(OH)₂, GaOOH and In(OH)₃ from their metals' oxides and water vapour were compared with measured ones, at 298 K and with r²SCAN's harmonic modes. HSE06's were 20% off (0.14 eV for each H₂O; a root mean square), within our bar of 0.2 eV, DD-PBE0's 19%, HISS's 18% and r²SCAN's 6%. HSE06's changes between metals were off by 97% of the measured changes (0.2 eV), which misses our bar of 50%, mostly as it binds GaOOH's water too weakly. The other hybrids' were about as far off, and r²SCAN's by 25%.", "cell": {"atoms": "In36 Ga24 Zn12 O102", "side_Å": 13.03, "film's_density_g/cm³": 6.15}, "site": "cell 4, site 107, an O that was chosen beside its cell's widest void", "cell's_gap_eV": {"r²SCAN": 1.33, "HSE06": 2.38, "DD-PBE0": 3.24, "HISS": 3.36, "HSE06, relaxed": 2.49}, "charges": [{"charge": "0", "starting_structures": "191", "it_is": "two hydroxyls", "its_anions": [{"atom": "O", "its_metals_(and_how_many_O_each_has)": "Ga at 1.92 Å (4 O), In at 2.19 Å (6 O), In at 2.40 Å (6 O)", "Bader_charge_e": -1.3}, {"atom": "O", "its_metals_(and_how_many_O_each_has)": "In at 2.07 Å (5 O), In at 2.13 Å (6 O)", "Bader_charge_e": -1.26}], "hydrogen": [{"nearest_O_Å": 0.996, "next_O_Å": 1.71, "between_those_O_Å": 2.69, "nearest_O's_metals": "Ga at 1.92 Å (4 O), In at 2.19 Å (6 O), In at 2.40 Å (6 O)", "other_H_Å": 6.854, "Bader_charge_e": 0.63}, {"nearest_O_Å": 0.977, "next_O_Å": 2.12, "between_those_O_Å": 3.09, "nearest_O's_metals": "In at 2.07 Å (5 O), In at 2.13 Å (6 O)", "other_H_Å": 6.854, "Bader_charge_e": 0.6}], "from_the_chosen_site_Å": 4.48, "film's_change": {"furthest_move": "Ga by 1.16 Å", "move_over_0.5_Å": "2 Ga, 1 In and 1 O", "bonds_broken": "3 In–O and 2 Ga–O", "bonds_made": "1 In–O and 1 Ga–O"}, "its_own_atoms'_wavenumbers_cm⁻¹": [3531, 3097, 1145, 1087, 1043, 645, 561, 522, 412, 287, 284, 249], "formation_energy_eV": {"r²SCAN": -1.51, "HSE06": -1.18, "DD-PBE0": -1.21, "HISS": -1.3, "HSE06, relaxed": -1.17}, "to_add_for_a_free_energy_eV": {"against": "0.01 bar of H₂O", "100 °C": 0.86}, "lowest_form_of_the_other_sort": {"it_is": "a whole molecule", "its_anions": [{"atom": "O", "its_metals_(and_how_many_O_each_has)": "Ga at 2.03 Å (6 O)", "Bader_charge_e": -1.29}], "hydrogen": [{"nearest_O_Å": 0.988, "next_O_Å": 1.81, "between_those_O_Å": 2.76, "nearest_O's_metals": "Ga at 2.03 Å (6 O)", "other_H_Å": 1.606, "Bader_charge_e": 0.62}, {"nearest_O_Å": 1.023, "next_O_Å": 1.51, "between_those_O_Å": 2.52, "nearest_O's_metals": "Ga at 2.03 Å (6 O)", "other_H_Å": 1.606, "Bader_charge_e": 0.64}], "from_the_chosen_site_Å": 2.49, "film's_change": {"furthest_move": "In by 0.92 Å", "move_over_0.5_Å": "1 In and 1 O", "bonds_broken": "2 In–O", "bonds_made": "1 In–O"}, "atoms_within_3.5_Å_xyz": "O 0.00 0.00 0.00; H 0.08 -0.97 0.15; H -0.91 0.27 0.38; Ga 1.29 1.38 0.73; O -2.26 0.89 0.65; O -0.32 -2.74 0.10; O 2.73 0.41 -0.29; O 1.77 0.15 2.20; O -0.18 2.09 2.12; Ga -2.71 0.52 -1.13; O 0.88 2.81 -0.48; In 2.25 -0.85 -1.90; O -1.56 1.60 -2.15; O -2.64 -1.29 -1.14; O -1.47 -0.84 2.93; O 0.70 -1.93 -2.76; O 2.56 -2.31 -0.28; In -1.15 -2.70 -1.85", "its_own_atoms'_wavenumbers_cm⁻¹": [3269, 2606, 1652, 1136, 815, 807, 396, 271, 223], "formation_energy_eV": {"r²SCAN": -0.87, "HSE06": -0.63, "DD-PBE0": -0.66, "HISS": -0.79, "HSE06, relaxed": -0.62}, "to_add_for_a_free_energy_eV": {"against": "0.01 bar of H₂O", "100 °C": 0.85}}}], "two_hydroxyls_over_the_whole_molecule_eV": {"r²SCAN": -0.64, "HSE06": -0.55, "DD-PBE0": -0.55, "HISS": -0.5, "HSE06, relaxed": -0.54}, "note_on_the_runs": "A run of rough relaxations has up to four, with the time of all and the steps of the longest.", "run_times": ["rough r²SCAN relaxations of a search, in our DFT code, 51 runs (174 to 177 atoms): 120 to 1,695 s each on 4 vCPUs (AMD EPYC, Intel Xeon).", "relaxations with a learned potential, and not DFT (177 atoms): 7 s on one shared H100.", "r²SCAN relaxation and single point, in our DFT code, 4 runs (174 to 177 atoms): 179 to 604 s each on 8 vCPUs (AMD EPYC, Intel Xeon).", "single points in HSE06, DD-PBE0, HISS, with the search for lower states, in our DFT code, 2 runs (177 atoms): 43 to 71 s each on one H100.", "HSE06 relaxation and single point, in our DFT code, 2 runs (177 atoms): 25 to 26 s each on one H100.", "r²SCAN force constants by finite differences, in our DFT code, 3 runs (174 to 177 atoms): 190 to 935 s each on 8 vCPUs (AMD EPYC).", "the molecule H₂O in each method, with its modes, in our DFT code (3 atoms): 161 s on 8 vCPUs (AMD EPYC).", "rough r²SCAN relaxations of a search, in our DFT code (174 atoms): 7 s on one H200.", "r²SCAN relaxation and single point, in our DFT code (174 atoms): 12 s on one H200.", "single points in HSE06, DD-PBE0, HISS, with the search for lower states, in our DFT code (174 atoms): 38 s on one H200.", "HSE06 relaxation and single point, in our DFT code (174 atoms): 21 s on one H200.", "single points in r²SCAN, HSE06, DD-PBE0, HISS, with the search for lower states, in our DFT code (174 atoms): 120 s on one H200.", "single points in HSE06, with the search for lower states, in our DFT code (174 atoms): 36 s on one H200."]}